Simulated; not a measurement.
{"series": "Rh(EtCp)(CO)2* → Rh(cyclo[C(CHCH3)CHCHCHCH])(CO)2* + H* (EtCp is ethylcyclopentadienyl, C7H9) on Rh(111)", "what_changes": "the layer that covers the face", "about": "These values are gathered from the members' own records, and the series may have further members that aren't given here. A pair of members is compared in the methods that have both. The methods disagree on it if two put it in opposite orders, each by more than any stated margin, and it's otherwise too close to tell if one is within that margin. Signs are counted likewise. A percentage is null where the mean size is within the margin. Agreement between methods doesn't show that they're right.", "quantities": [{"quantity": "the top above the free molecule, in eV", "methods_and_checks": ["Plane-wave PAW DFT. rev-vdW-DF2 made the structures and vibrations, from starts that learned potentials proposed, and r²SCAN+rVV10, optB88-vdW and RPBE are single points on those structures. optB88-vdW is close kin to rev-vdW-DF2, so their agreement shows little. RPBE has no dispersion, so it binds large fragments too weakly, to the slab and to each other. A star marks what is adsorbed. Energies are electronic, with no zero-point energy unless they say so. PET-MAD ran with D3 dispersion. A covered cell keeps its whole layer, and no barrier to getting through that is counted. Against 15 barriers of small molecules on Ru, Rh, Ir and NiAl, derived from measurements (three are those of functionals that match molecular beams, one of them RPBE), the mean absolute error was 0.41 eV (46% of the mean size) in rev-vdW-DF2, 0.50 (55%) in r²SCAN+rVV10, 0.35 (39%) in optB88-vdW and 0.16 (18%) in RPBE. On average rev-vdW-DF2 put the 7 from the gas 0.56 eV (77%) too low, the 5 splittings on the surface 0.29 eV (31%) too low and the 3 recombinations 0.28 eV (22%) too high. In rev-vdW-DF2, 29 differences between them of over 0.2 eV (0.87 on average) were 58% off, and 86% had the right sign. So rev-vdW-DF2 missed our pass mark (0.2 eV and 25%, with differences under 50% off and 85% right in sign). RPBE met it. Trends between faces are barely tested. No measured case had a halogen, a precursor or a large ligand, or was on Mo or a silicide. That check is of clean faces. Among spectators only two values were checked, water's binding among O on Ru and CO's barrier to burning among O on Rh (with 0.44 of a layer, against the measured 0.5), and the mean absolute error was 0.18 eV (20% of the mean size) in rev-vdW-DF2, 0.33 (37%) in r²SCAN+rVV10, 0.18 (21%) in optB88-vdW and 0.27 (30%) in RPBE. These are too few for a pass."], "members": [{"member": "none", "rev-vdW-DF2": -2.84, "r²SCAN+rVV10": -3.39, "optB88-vdW": -2.8, "RPBE": -0.52}, {"member": "(EtCp)*, 2 in the cell, or 1.3 a nm² (EtCp is ethylcyclopentadienyl, C7H9)", "rev-vdW-DF2": -2.86, "r²SCAN+rVV10": -3.41, "optB88-vdW": -2.9, "RPBE": -0.17}, {"member": "NH*, 9 in the cell, or 5.7 a nm²", "note": "Its own record lists doubts.", "rev-vdW-DF2": -1.69, "r²SCAN+rVV10": -2.26, "optB88-vdW": -1.67, "RPBE": 1.03}, {"member": "CO*, 12 in the cell, or 7.6 a nm²", "note": "Its own record lists doubts.", "rev-vdW-DF2": -2.3, "r²SCAN+rVV10": -3.0, "optB88-vdW": -2.28, "RPBE": 1.51}, {"member": "H*, 16 in the cell, or 10.2 a nm²", "note": "Its own record lists doubts.", "rev-vdW-DF2": -2.55, "r²SCAN+rVV10": -3.11, "optB88-vdW": -2.5, "RPBE": -0.08}, {"member": "O*, 16 in the cell, or 10.2 a nm²", "note": "Its own record lists doubts.", "rev-vdW-DF2": -0.96, "r²SCAN+rVV10": -1.75, "optB88-vdW": -1.02, "RPBE": 1.95}], "agreement": {"margin": 0.05, "all methods but RPBE": {"on_each_member's_sign": {"agree": 6, "disagree": 0}, "on_each_pair's_order": {"agree": 14, "disagree": 0, "too_close_to_tell": 1}}, "all methods": {"on_each_member's_sign": {"agree": 3, "disagree": 3}, "on_each_pair's_order": {"agree": 13, "disagree": 2}}, "r²SCAN+rVV10 against rev-vdW-DF2": {"on_each_member's_sign": {"agree": 6, "disagree": 0}, "on_each_pair's_order": {"agree": 14, "disagree": 0, "too_close_to_tell": 1}, "mean_difference": -0.62, "mean_absolute_difference_as_percent_of_the_mean_size": 28.2, "mean_absolute_difference_in_changes_between_members_as_percent_of_their_mean_size": 12.6}, "optB88-vdW against rev-vdW-DF2": {"on_each_member's_sign": {"agree": 6, "disagree": 0}, "on_each_pair's_order": {"agree": 14, "disagree": 0, "too_close_to_tell": 1}, "mean_difference": 0.005, "mean_absolute_difference_as_percent_of_the_mean_size": 1.7, "mean_absolute_difference_in_changes_between_members_as_percent_of_their_mean_size": 6.0}, "RPBE against rev-vdW-DF2": {"on_each_member's_sign": {"agree": 3, "disagree": 3}, "on_each_pair's_order": {"agree": 13, "disagree": 1, "too_close_to_tell": 1}, "mean_difference": 2.82, "mean_absolute_difference_as_percent_of_the_mean_size": 128.2, "mean_absolute_difference_in_changes_between_members_as_percent_of_their_mean_size": 66.7}}}]}